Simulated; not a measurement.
{"material": "amorphous Pr₀.₅Si₀.₅O₁.₀₇N₀.₄₆ on GaN", "family": "amorphous insulators on GaN and silicon carbide", "design": {"channel": "GaN", "host": "Si", "guest": "Pr", "share": 0.5, "nitrogen": 0.3}, "what": "band alignment of amorphous Pr₀.₅Si₀.₅O₁.₀₇N₀.₄₆ on GaN(0001)", "method": "The line-up is the mean of 10 stacks in r²SCAN, and the insulator's edges are the median of 6 vibrating cells in dielectric-dependent PBE0. All were quenched with the learned potential PET-MAD. The channel's edges are HSE06's, with spin–orbit coupling. The code is our DFT code, but for the channel's lattice and spin–orbit shift and the permittivity, which are VASP's. The interfaces are abrupt, with no interlayer. A stack has a gap if r²SCAN gives it over 0.3 eV at its one k-point. The others are averaged in, and the barriers are unsound if they are the majority. The optical permittivity is from r²SCAN in VASP.", "check_against_measurements": {"summary": "Barriers for holes were compared with 18 photoemission values from three groups, mostly of simple oxides on GaN. A change of insulator within one group's values was 0.63 eV off, against 1.03 eV for predicting no change, but among the metal oxides alone it was hardly better than predicting no change. Barriers for electrons failed the same check (1.6 eV off, no better than no change), and oxynitrides, the interface's own dipole and the other properties are unchecked.", "properties": {"barrier for holes": {"bar": "missed, with an error in a change of 0.63 eV, where 0.5 was allowed and predicting no change gives 1.03", "least_change_taken_as_resolved": "0.65 eV"}}, "failed": {"barrier for electrons": "an error in a change of 1.63 eV, against a bar of 0.50 and 1.60 for predicting no change"}}, "known_limit": "Against 12 measured cases on GaN and SiC, ten of this method's conduction edges were within about 0.8 eV, as often high as low. MgO's was about 3 eV too low, and that of an oxide of Al and Ti 1.5 eV too high. So a change in the barrier for electrons between insulators was no better than predicting none. Where our DFT code holds a lanthanide's 4f shell in the core, it uses pslibrary's PAW files with an added f projector. That projector was set by agreement with VASP, so a repeat in VASP isn't wholly independent.", "caveats": ["The learned potential treated Pr as La. DFT has Pr with its 4f shell in the core, so the edges leave out any 4f levels.", "By our own rule, a cell is partly crystallised if its cations' strongest Bragg peak is over half a perfect crystal's. Glassy ones have 0.15 to 0.4 of it, and some lie between.", "The hybrid's gaps of these glasses can miss those of real films by about 2 eV either way. Silica's is 9.9 eV against a measured 8.9 (Afanas'ev and Stesmans, 2000), and MgO's barriers on GaN are 2.3 eV for holes and 0.1 for electrons, against a measured 1.2 and 2.8 (Supardan and colleagues, 2019)."], "against_photoemission": "This very pair wasn't compared. In the check's SiO₂ on GaN, the barrier for holes is within 0.1 eV of the median of 2 series of measurements (whose values span 1.2 eV). Nitrogen moves the valence edge, and this design may miss by another amount.", "percent_of_stacks_with_a_gap": 90.0, "channel_gap_ev": 3.154, "values": {"electron_barrier_ev": 1.911, "hole_barrier_ev": -0.07, "insulator_gap_ev": 4.995, "density_g_cm3": 4.912, "optical_permittivity": 3.836}, "standard_errors_of_sampling": {"electron_barrier_ev": 0.153, "hole_barrier_ev": 0.157, "insulator_gap_ev": 0.112, "density_g_cm3": 0.05, "optical_permittivity": 0.031}, "partly_crystallised_but_counted_with_the_rest": {"stacks": "0 of 10", "cells_of_the_glass": "0 of 6"}, "definitions": "The barrier for holes is the channel's valence edge less the insulator's, and that for electrons is the insulator's conduction edge less the channel's. By our own rule, the glass's valence edge passes over one filled level for every 20 anions, which in oxides usually puts it 0.2 to 0.7 eV under the highest, and with nitrogen can put it further. Its conduction edge passes over up to as many empty levels that are spread over fewer than ten atoms.", "run_times": ["r²SCAN and HSE06 on the channel's crystal in our DFT code (4 atoms): 11 s on 16 vCPUs (Intel Xeon).", "melt, quench and vibrations of the glass with PET-MAD, 6 runs (106 atoms): 2,339 to 2,824 s each on 4 vCPUs (AMD EPYC).", "r²SCAN relaxation of the glass in our DFT code, 6 runs (106 atoms): 173 to 941 s each on 16 vCPUs (AMD EPYC, Intel Xeon).", "levels of the glass in our DFT code, once with HSE06 and twice with dielectric-dependent PBE0, 6 runs (106 atoms): 170 to 222 s each on 16 vCPUs (AMD EPYC).", "melt and quench of the insulator on the channel with PET-MAD, 10 runs (287 atoms): 874 to 1,986 s each on 16 vCPUs (AMD EPYC, Intel Xeon).", "r²SCAN relaxation of the stack in our DFT code, 10 runs (377 atoms): 441 to 868 s each on 16 vCPUs (AMD EPYC)."]}